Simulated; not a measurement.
{"formula": "Cs2Pr2ZrSe6", "space_group": "C2/m", "property": "Bader charges", "method": {"name": "r²SCAN+rVV10, with Bader's analysis of the density", "program": "our DFT code", "known_error": "In our tests on ten compounds of lanthanides with 4f in the core, our DFT code's charge on the lanthanide was 0.03 to 0.08 e higher than VASP's, and no other element's differed by more."}, "notes": ["A Bader charge is not an oxidation state: in a salt it's usually smaller, and in an alloy it also counts how the atoms share the space.", "Our own script averages the atoms' charges, and gives any maximum of the density on a bond between two like atoms of a non-metal or metalloid to those atoms.", "The remaining notes are on the crystal's structure and ground state.", "Pr is calculated as trivalent, with its 4f electrons held in the core, so their moment and levels are left out. Its PAW file is pslibrary's, regenerated with an added f projector that was set by agreement with VASP.", "The gap in r²SCAN+rVV10 is typically 20 to 30% too narrow, by our tests."], "structure": {"cell": {"a": 7.292, "b": 12.52, "c": 8.828, "beta": 106.73}, "sites": [["Cs", "4g", 0, 0.1728, 0], ["Pr", "4h", 0, 0.3333, 0.5], ["Zr", "2c", 0, 0, 0.5], ["Se", "4i", 0.2414, 0, 0.3145], ["Se", "8j", 0.2199, 0.1533, 0.687]], "relaxed_in": "r²SCAN+rVV10", "starting_structure": "a calculated one from the Alexandria database"}, "values": {"mean_charges_e": {"Cs": 0.8, "Pr": 1.88, "Zr": 2.1, "Se": -1.24}, "mean_basin_volumes_Å3": {"Cs": 38.7, "Pr": 20.7, "Zr": 13.8, "Se": 38.8}}, "ground_state": {"method": "r²SCAN+rVV10", "program": "our DFT code", "energy_above_hull_meV_per_atom": 30, "magnetic_order_without_4f_moments": "none"}, "notes_on_the_results": {"notes": ["The basins leave out 5% of the cell, where the density is under 0.001 electrons per bohr³."]}, "run_times": {"this_property": ["Our DFT code, r²SCAN+rVV10 single point with Bader charges (11 atoms, 100 k-points): 13 s on 16 vCPUs (Intel Xeon)."]}}